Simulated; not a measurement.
{"series": "W adatoms at steps of Pt", "what_changes": "the step", "about": "These values are gathered from the members' own records, and the series may have further members that aren't given here. A pair of members is compared in the methods that have both. The methods disagree on it if two put it in opposite orders, each by more than any stated margin, and it's otherwise too close to tell if one is within that margin. Signs are counted likewise. A percentage is null where the mean size is within the margin. Agreement between methods doesn't show that they're right.", "quantities": [{"quantity": "barrier for hopping along the step's foot, in eV", "methods_and_checks": ["Plane-wave PAW in the DFT code. Sites and paths were searched on a learned potential that was corrected to each member's first method, and were converged in every semilocal one, while any hybrid's values are single points. The steps lie only four to six rows apart, and wider terraces weren't tried. That, the slab's thinness and its k-mesh can each move a small value by a large part of itself. A barrier for hopping is the highest saddle on the lowest route that was found from the adatom's lowest site to a copy of it, less that site's energy. Against 5 measured barriers along steps, r²SCAN+rVV10's median error is 35% (0.27 eV), and against 10 measured Ehrlich–Schwoebel barriers it is 0.15 eV (120% of their mean size), with 0.68 eV the worst. PBEsol's are 39% and 136%, and RPBE's 30% and 98%. Always guessing the median measured value would err by 18% and 0.05 eV (44%), so both miss our marks. It was noticed afterwards that one measured descent probably counts from a trap at the step's brink. Counted so, r²SCAN+rVV10's median error falls to 0.10 eV (85%), which still misses. Real steps have kinks, at which descent can be easier."], "members": [{"member": "a B step (with a triangular microfacet) of Pt(111)", "note": "Its own record lists a doubt, and the adatom is only metastable on the surface.", "PBEsol": 0.676, "r²SCAN+rVV10": 0.627}, {"member": "a close-packed step of Pt(100)", "note": "Its own record lists a doubt, and the adatom is only metastable on the surface.", "r²SCAN+rVV10": 1.196, "PBEsol": 1.2, "RPBE": 1.099}, {"member": "an A step (with a square microfacet) of Pt(111)", "note": "Its own record lists a doubt, and the adatom is only metastable on the surface.", "PBEsol": 1.185, "r²SCAN+rVV10": 1.123, "RPBE": 1.027}], "agreement": {"margin": 0.02, "all methods": {"on_each_member's_sign": {"agree": 3, "disagree": 0}, "on_each_pair's_order": {"agree": 2, "disagree": 0, "too_close_to_tell": 1}}, "r²SCAN+rVV10 against PBEsol": {"on_each_member's_sign": {"agree": 3, "disagree": 0}, "on_each_pair's_order": {"agree": 2, "disagree": 0, "too_close_to_tell": 1}, "mean_difference": -0.0383, "mean_absolute_difference_as_percent_of_the_mean_size": 3.8, "mean_absolute_difference_in_changes_between_members_as_percent_of_their_mean_size": 11.1}, "RPBE against PBEsol": {"on_each_member's_sign": {"agree": 2, "disagree": 0}, "on_each_pair's_order": {"agree": 0, "disagree": 0, "too_close_to_tell": 1}, "mean_difference": -0.13, "mean_absolute_difference_as_percent_of_the_mean_size": 10.9, "mean_absolute_difference_in_changes_between_members_as_percent_of_their_mean_size": null}}}, {"quantity": "Ehrlich–Schwoebel barrier, by a hop, in eV", "methods_and_checks": ["Plane-wave PAW in the DFT code. Sites and paths were searched on a learned potential that was corrected to each member's first method, and were converged in every semilocal one, while any hybrid's values are single points. The steps lie only four to six rows apart, and wider terraces weren't tried. That, the slab's thinness and its k-mesh can each move a small value by a large part of itself. An Ehrlich–Schwoebel barrier is the descent's saddle less that of the terrace's hop. Against 5 measured barriers along steps, r²SCAN+rVV10's median error is 35% (0.27 eV), and against 10 measured Ehrlich–Schwoebel barriers it is 0.15 eV (120% of their mean size), with 0.68 eV the worst. PBEsol's are 39% and 136%, and RPBE's 30% and 98%. Always guessing the median measured value would err by 18% and 0.05 eV (44%), so both miss our marks. It was noticed afterwards that one measured descent probably counts from a trap at the step's brink. Counted so, r²SCAN+rVV10's median error falls to 0.10 eV (85%), which still misses. Real steps have kinks, at which descent can be easier."], "members": [{"member": "a B step (with a triangular microfacet) of Pt(111)", "note": "Its own record lists a doubt, and the adatom is only metastable on the surface.", "PBEsol": 1.038, "r²SCAN+rVV10": 0.892, "RPBE": 0.981}, {"member": "an A step (with a square microfacet) of Pt(111)", "note": "Its own record lists a doubt, and the adatom is only metastable on the surface.", "PBEsol": 1.009, "r²SCAN+rVV10": 0.861, "RPBE": 0.957}], "agreement": {"margin": 0.02, "all methods": {"on_each_member's_sign": {"agree": 2, "disagree": 0}, "on_each_pair's_order": {"agree": 1, "disagree": 0}}, "r²SCAN+rVV10 against PBEsol": {"on_each_member's_sign": {"agree": 2, "disagree": 0}, "on_each_pair's_order": {"agree": 1, "disagree": 0}, "mean_difference": -0.147, "mean_absolute_difference_as_percent_of_the_mean_size": 14.4, "mean_absolute_difference_in_changes_between_members_as_percent_of_their_mean_size": 6.9}, "RPBE against PBEsol": {"on_each_member's_sign": {"agree": 2, "disagree": 0}, "on_each_pair's_order": {"agree": 1, "disagree": 0}, "mean_difference": -0.0545, "mean_absolute_difference_as_percent_of_the_mean_size": 5.3, "mean_absolute_difference_in_changes_between_members_as_percent_of_their_mean_size": 17.2}}}, {"quantity": "Ehrlich–Schwoebel barrier, by exchange, in eV", "methods_and_checks": ["Plane-wave PAW in the DFT code. Sites and paths were searched on a learned potential that was corrected to each member's first method, and were converged in every semilocal one, while any hybrid's values are single points. The steps lie only four to six rows apart, and wider terraces weren't tried. That, the slab's thinness and its k-mesh can each move a small value by a large part of itself. An Ehrlich–Schwoebel barrier is the descent's saddle less that of the terrace's hop. Against 5 measured barriers along steps, r²SCAN+rVV10's median error is 35% (0.27 eV), and against 10 measured Ehrlich–Schwoebel barriers it is 0.15 eV (120% of their mean size), with 0.68 eV the worst. PBEsol's are 39% and 136%, and RPBE's 30% and 98%. Always guessing the median measured value would err by 18% and 0.05 eV (44%), so both miss our marks. It was noticed afterwards that one measured descent probably counts from a trap at the step's brink. Counted so, r²SCAN+rVV10's median error falls to 0.10 eV (85%), which still misses. Real steps have kinks, at which descent can be easier."], "members": [{"member": "a B step (with a triangular microfacet) of Pt(111)", "note": "Its own record lists a doubt, and the adatom is only metastable on the surface.", "PBEsol": -0.073, "r²SCAN+rVV10": -0.106, "RPBE": -0.024}, {"member": "an A step (with a square microfacet) of Pt(111)", "note": "Its own record lists a doubt, and the adatom is only metastable on the surface.", "PBEsol": -0.375, "r²SCAN+rVV10": -0.344, "RPBE": -0.277}], "agreement": {"margin": 0.02, "all methods": {"on_each_member's_sign": {"agree": 2, "disagree": 0}, "on_each_pair's_order": {"agree": 1, "disagree": 0}}, "r²SCAN+rVV10 against PBEsol": {"on_each_member's_sign": {"agree": 2, "disagree": 0}, "on_each_pair's_order": {"agree": 1, "disagree": 0}, "mean_difference": -0.001, "mean_absolute_difference_as_percent_of_the_mean_size": 14.3, "mean_absolute_difference_in_changes_between_members_as_percent_of_their_mean_size": 21.2}, "RPBE against PBEsol": {"on_each_member's_sign": {"agree": 2, "disagree": 0}, "on_each_pair's_order": {"agree": 1, "disagree": 0}, "mean_difference": 0.0735, "mean_absolute_difference_as_percent_of_the_mean_size": 32.8, "mean_absolute_difference_in_changes_between_members_as_percent_of_their_mean_size": 16.2}}}, {"quantity": "energy at the step's foot, from the terrace, in eV", "methods_and_checks": ["Plane-wave PAW in the DFT code. Sites and paths were searched on a learned potential that was corrected to each member's first method, and were converged in every semilocal one, while any hybrid's values are single points. The steps lie only four to six rows apart, and wider terraces weren't tried. That, the slab's thinness and its k-mesh can each move a small value by a large part of itself. It is negative where the step's foot binds the adatom more strongly than the terrace does. It wasn't checked against measurements."], "members": [{"member": "a B step (with a triangular microfacet) of Pt(111)", "note": "Its own record lists a doubt, and the adatom is only metastable on the surface.", "PBEsol": -1.39}, {"member": "an A step (with a square microfacet) of Pt(111)", "note": "Its own record lists a doubt, and the adatom is only metastable on the surface.", "PBEsol": -1.687}]}, {"quantity": "adsorption energy at the step's foot, in eV", "methods_and_checks": ["Plane-wave PAW in the DFT code. Sites and paths were searched on a learned potential that was corrected to each member's first method, and were converged in every semilocal one, while any hybrid's values are single points. The steps lie only four to six rows apart, and wider terraces weren't tried. That, the slab's thinness and its k-mesh can each move a small value by a large part of itself. An adsorption energy is from the clean slab and the free atom, and is negative where the atom binds. Against 26 measured adsorption energies of metal atoms, nearly all on metals, r²SCAN+rVV10's median error is 26% (0.53 eV; always guessing the measured median gives 15%), and it binds too strongly in 21. That misses our mark of 10%."], "members": [{"member": "a B step (with a triangular microfacet) of Pt(111)", "note": "Its own record lists a doubt, and the adatom is only metastable on the surface.", "PBEsol": -8.354, "r²SCAN+rVV10": -7.536, "RPBE": -6.836}, {"member": "a close-packed step of Pt(100)", "note": "Its own record lists a doubt, and the adatom is only metastable on the surface.", "r²SCAN+rVV10": -8.055, "PBEsol": -8.793, "RPBE": -7.312}, {"member": "an A step (with a square microfacet) of Pt(111)", "note": "Its own record lists a doubt, and the adatom is only metastable on the surface.", "PBEsol": -8.642, "r²SCAN+rVV10": -7.799, "RPBE": -7.135}], "agreement": {"margin": 0.02, "all methods": {"on_each_member's_sign": {"agree": 3, "disagree": 0}, "on_each_pair's_order": {"agree": 3, "disagree": 0}}, "r²SCAN+rVV10 against PBEsol": {"on_each_member's_sign": {"agree": 3, "disagree": 0}, "on_each_pair's_order": {"agree": 3, "disagree": 0}, "mean_difference": 0.8, "mean_absolute_difference_as_percent_of_the_mean_size": 9.3, "mean_absolute_difference_in_changes_between_members_as_percent_of_their_mean_size": 23.9}, "RPBE against PBEsol": {"on_each_member's_sign": {"agree": 3, "disagree": 0}, "on_each_pair's_order": {"agree": 3, "disagree": 0}, "mean_difference": 1.5, "mean_absolute_difference_as_percent_of_the_mean_size": 17.5, "mean_absolute_difference_in_changes_between_members_as_percent_of_their_mean_size": 8.4}}}]}